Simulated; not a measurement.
{"formula": "Ca2CuZn3", "space_group": "Fmmm", "property": "optical response and colour of a metal", "method": {"name": "r²SCAN", "program": "dft", "known_error": "In our tests on 21 metals, its reflectance near 633 nm missed the measured one by 4 percentage points in the median, but by 19 to 28 in copper, TiN and AuAl₂, and in an earlier test by 38 in VN."}, "notes": ["The spectrum is that of independent particles, without local fields or spin–orbit coupling. The free electrons' damping isn't calculated, but taken as 0.1 eV. The transitions between bands are smeared by 0.1 eV, and their lifetimes, which would smooth peaks and dips, are left out.", "A reflectance is a flat surface's at normal incidence, and the colour is that of its mirror reflection in daylight. They and ε are means over polarisations. The film is free-standing and has that mean ε, and the sunlight is AM1.5G. The sphere is far smaller than the wavelength, and a value for a range is a mean over photon energy. The dip is the lowest clear local minimum from 390 to 750 nm, and its place is only rough.", "The lowest plasmon is taken as the first energy at which ε₁ rises through zero with an ε₂ under 2, or under 5 if that zero is sharp. The strongest peak of energy loss can lie far higher. Over 8 eV ε₁ often grazes zero, so the plasmon can be many eV wide, and another zero could have counted. Its energy hasn't been tested against measurement."], "values": {"unscreened_plasma_energy_of_free_electrons_eV": 6.01, "least_unscreened_plasma_energy_over_polarisations_eV": 5.82, "polarisation_of_plasmon_and_onset": "none, as they are those of the mean ε", "lowest_plasmon_eV": 11.12, "interband_onset_eV": null, "reflectance_percent": {"450 nm": 74, "550 nm": 68, "633 nm": 68, "650 nm": 70}, "permittivity_at_633_nm": {"ε1": -14, "ε2": 6.2}, "dip_in_reflectance": {"wavelength_nm": 610, "reflectance_percent": 67}, "interband_ε2": {"0.5 eV": 50, "0.75 eV": 15, "1 eV": 13, "1.25 eV": 20, "1.5 eV": 18, "2 eV": 5.6, "3 eV": 4.0, "5 eV": 4.4}, "plasmonic_quality_−ε1/ε2_at_633_nm": 2.2, "colour_CIELAB": {"L*": 86, "a*": 1, "b*": -3, "C*": 4}, "sunlight_absorbed_by_an_opaque_piece_percent": 22, "daylight_through_a_10_nm_film_percent": 48, "width_of_hyperbolic_range_eV": 0.0, "absorption_of_a_small_sphere_in_water_um2_per_um3": {"400 to 700 nm": 28, "700 to 1350 nm": 4.7}, "mean_interband_ε2_from_800_to_2500_nm": 20}, "structure": {"cell": {"a": 7.772, "b": 8.69, "c": 15.018}, "sites": [["Ca", "8f", 0.25, 0.25, 0.25], ["Ca", "8g", 0.2468, 0, 0], ["Cu", "8i", 0, 0, 0.1665], ["Zn", "8i", 0, 0, 0.331], ["Zn", "16m", 0, 0.2467, 0.0847]], "relaxed_in": "r²SCAN", "starting_structure": "a calculated one from the Alexandria database"}, "ground_state": {"method": "r²SCAN", "program": "dft", "energy_above_hull_meV_per_atom": 39, "magnetic_order": "none"}, "notes_on_the_results": {"notes": ["The free electrons' plasma energy is 6.01 eV (5.8 along a, 6.0 along b and 6.2 along c). The mean ε₁ first rises through zero at 4.34 eV, but with an ε₂ of 3.0 that is too damped to count as a plasmon. With such a loss a zero counts only if its width is under a fifth of its energy, and this one's width is 1.44 eV. The lowest zero that is sharp, or has little loss, is the plasmon at 11.12 eV.", "Up to 8 eV, the mean ε₂ of the transitions between bands has local peaks of 20 at 1.3 eV, 6.3 at 2.7 eV and 4.6 at 5.1 eV. It is already over 1 at 0.3 eV, the lowest energy that is looked at, so no onset is given. A clear window, in which it stays under 1 just above the plasmon, is looked for only where the plasmon lies under 5 eV.", "At 633 nm, by axis, ε is −0.45 + 3.9i along a, −20 + 7.4i along b and −20 + 7.3i along c. Depending on the polarisation, it reflects 30% along a, 87% along b and 87% along c, a contrast of 57 points.", "Between 0.5 and 5 eV, a small sphere of it in water absorbs with its most prominent peak at 3.57 eV, where its cross-section for each volume is 138 μm² per μm³ and ε is −3.0 + 2.2i for the polarisation that absorbs most. The sphere's plasmon needs ε₁ near −3.5 and a small ε₂.", "From 5.51 eV to 6.20 eV, ε₁ is negative for one polarisation and positive for another, and that is the widest of several such stretches. But to count as hyperbolic it has to be larger in size than ε₂ in both, and no such range is 0.05 eV wide. Within that stretch it comes nearest at 5.76 eV, where ε is 0.69 + 3.4i along a, −2.0 + 3.3i along b and −1.9 + 3.2i along c."]}, "run_times": {"this_property": ["r²SCAN single point with independent-particle optics (12 atoms, 256 k-points, 169 bands, k·p interpolation between the k-points): 2.9 min on 4 vCPUs (AMD EPYC)."]}}